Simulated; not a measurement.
{"formula": "V3S4", "space_group": "P6_3/m", "property": "surface energy and work function", "of": {"face": "(1 1 -2 0)", "termination": "half a plane of S, with V at 0.74 Å beneath it as cut"}, "method": {"name": "r²SCAN on a slab", "program": "dft", "known_error": "In our r²SCAN tests on four faces of Fe and Ni, work functions were 0.25 to 1.0 eV too low, and Fe's mean surface energy matched measurement; other magnets' are untested."}, "notes": ["The slab was started in the crystal's magnetic order, and no other was tried at the face.", "The surface stress is rough: in our test on one face of a metal, it went from 0.8 to 1.9 N/m with the mesh and the thickness.", "The moments are sizes, for each element's outermost atoms, however deep those lie. Each is within a sphere whose radius is about 0.4 of its atom's shortest bond, so a change in that bond at the face changes the value by that alone.", "The cut leaves half of one plane on each side, and a face that ends in a whole plane can have very different values.", "The cut breaks 14.5 V–S (2.40 to 2.51 Å) and 9.0 V–V (3.08 to 3.16 Å) bonds per nm², for the two new faces together.", "The slab is bare and stoichiometric. A learned potential (PET-OMat) chose its cut and starting positions, from which r²SCAN relaxed it. A reconstruction may have been missed, and no other thickness was tried.", "The remaining notes are on the crystal's structure and ground state.", "A real form can lie above another if it is made at high pressure or temperature. DFT can also misrank two forms, as r²SCAN puts rutile above anatase, and hcp Co above bcc.", "r²SCAN can give a metal moments that are too large, or that the real one lacks, and can choose the wrong order.", "r²SCAN's large moments on V made several metals' volumes over 5% too large in our tests."], "caution": "Some of these results are doubtful; see the notes after them.", "structure": {"cell": {"a": 9.297, "c": 3.442}, "sites": [["V", "6h", 0.4857, 0.1306, 0.25], ["S", "2c", "1/3", "2/3", 0.25], ["S", "6h", 0.3551, 0.3091, 0.25]], "relaxed_in": "r²SCAN", "starting_structure": "a measured one from the Crystallography Open Database", "slab": {"atoms": 84, "thickness_A": 14.0, "surface_cell": {"a": 6.88, "b": 16.08, "gamma": 89.5}}}, "values": {"surface_energy_J_per_m2": 0.63, "work_function_eV": null, "tensile_surface_stress_averaged_over_directions_N_per_m": 1.4, "outer_atoms_move_out_from_slab_middle_A": {"S": 0.08}, "moment_within_spheres_of_topmost_atoms_μB": {"V": 1.65}, "their_moment_within_spheres_in_the_crystal_μB": {"V": 1.58}}, "ground_state": {"method": "r²SCAN", "program": "dft", "energy_above_hull_meV_per_atom": 47, "magnetic_order": "antiferromagnetic"}, "notes_on_the_results": {"notes": ["The crystal has next to no gap, but the slab has one of 0.24 eV, and its Fermi level is taken at the middle of that. So its levels are unreliable, and aren't given as values.", "The remaining notes are on the crystal's structure and ground state.", "Its volume ends 8% larger than in the measured structure from which it began, which is beyond the usual error.", "The crystal lies 47 meV per atom above another structure of this formula, a measured one (COD 1537894) in space group C2/m.", "A non-collinear magnetic order, of which none was calculated, is likely to be lower.", "In its magnetic order, a distortion strains the crystal by up to 0.8% and shifts atoms by up to 0.04 Å, which is averaged out in the structure that is given.", "The ground state's bands, in r²SCAN, touch or overlap only slightly, and that functional can close a real gap."]}, "run_times": {"this_property": ["The learned potential PET-OMat, first guess at the structure, which DFT may not use (28 atoms): 11 s on 4 vCPUs (Intel Xeon).", "The learned potential PET-OMat, screening and relaxations of candidate slabs, 5 runs: from 11 s (at most 96 atoms) to 5.3 min (at most 155 atoms, 5 faces) on 16 vCPUs (AMD EPYC), summing to 12 min.", "r²SCAN relaxation in a fixed cell, 3 runs (spin-polarised, cell with vacuum): from 39 min (56 atoms, 24 k-points, 5 steps) to 93 min (84 atoms, 18 k-points, 8 steps) on 16 vCPUs (AMD EPYC), summing to 3.1 h.", "r²SCAN relaxation in a fixed cell, 2 runs (112 atoms, 12 k-points, spin-polarised, cell with vacuum, 7 steps): 57 min each on 32 vCPUs (AMD EPYC).", "r²SCAN single point, 5 runs (spin-polarised): from 4.9 min (28 atoms, 432 k-points) to 43 min (56 atoms, 48 k-points, cell with vacuum) on 16 vCPUs (AMD EPYC), summing to 1.8 h.", "r²SCAN single point, 3 runs (spin-polarised, cell with vacuum): from 17 min (84 atoms, 32 k-points) to 59 min (112 atoms, 24 k-points) on 32 vCPUs (AMD EPYC), summing to 2.0 h.", "r²SCAN single point with band energies, 2 runs (spin-polarised, cell with vacuum): 23 min (84 atoms, 32 k-points, bands at 17 k-points) and 62 min (112 atoms, 24 k-points, bands at 14 k-points) on 32 vCPUs (AMD EPYC).", "Together these used 252 vCPU-hours.", "These runs were for 5 cuts of its faces together."]}}